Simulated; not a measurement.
{"formula": "C8H10Mn3N8O10", "space_group": "P2_1/c", "property": "lattice thermal conductivity", "of": {"temperature_K": 600}, "method": {"name": "the phonons' Boltzmann equation with three-phonon, four-phonon and isotope scattering but none by spins, and wave-like tunnelling between branches, on forces from r²SCAN+rVV10", "program": "The DFT code, phono3py 4.13 and FourPhonon 1.3, with our own scripts for the force constants", "known_error": "In our tests near 300 K, some in PBEsol, crystals that were too anharmonic for this method or had imaginary modes came out at 0.3 to 4 times the measured value."}, "notes": ["The forces are those of the antiferromagnetic state that was calculated, at 0 K. Heat that the spins carry is left out, and so is their scattering of phonons. That scattering would lower the lattice's part, above all where the spins are disordered. In our test at 300 K, MnF₂, MnO and MnTe, and NiO and Fe₂O₃ with a U, came out at 0.7 to 1.4 times their measured conductivities, but Cr₂O₃ at 3.4 times.", "An element's sites are numbered in the order in which the structure lists them.", "Wavevectors q are in the reciprocal axes of the conventional cell.", "The remaining notes are on the crystal's structure and ground state.", "Without a U, the gap in r²SCAN+rVV10 of a compound with moments on an open d shell can be several times too narrow.", "r²SCAN+rVV10 can choose the wrong magnetic order, or give one to a crystal that really has none."], "caution": "Some of these results are doubtful; see the notes after them.", "structure": {"cell": {"a": 11.999, "b": 9.378, "c": 6.931, "beta": 97.44}, "sites": [["Mn", "2a", 0, 0, 0], ["Mn", "4e", 0.3829, 0.0068, 0.6257], ["C", "4e", 0.222, 0.0472, 0.2427], ["C", "4e", 0.2313, 0.6027, 0.6786], ["C", "4e", 0.3083, 0.7138, 0.7194], ["C", "4e", 0.4214, 0.7292, 0.8272], ["O", "4e", 0.1384, 0.1172, 0.1679], ["O", "4e", 0.2956, 0.0975, 0.3737], ["O", "4e", 0.3548, 0.1286, 0.8725], ["O", "4e", 0.4679, 0.6214, 0.9143], ["O", "4e", 0.4671, 0.6494, 0.3302], ["N", "4e", 0.0573, 0.0773, 0.7249], ["N", "4e", 0.1407, 0.6601, 0.5705], ["N", "4e", 0.1582, 0.7021, 0.0475], ["N", "4e", 0.2593, 0.6679, 0.1361], ["H", "4e", -0.0102, 0.1062, 0.6275], ["H", "4e", 0.1004, 0.0019, 0.6597], ["H", "4e", 0.1065, 0.1662, 0.7432], ["H", "4e", 0.3254, 0.2272, 0.8648], ["H", "4e", 0.4157, 0.1299, 0.9821]], "relaxed_in": "r²SCAN+rVV10", "starting_structure": "a measured one from the Crystallography Open Database"}, "values": {"conductivity_W_per_m_K": null}, "ground_state": {"method": "r²SCAN+rVV10", "program": "dft", "energy_above_hull_meV_per_atom": 143, "magnetic_order": "antiferromagnetic", "kind_of_order_is_decided_in_this_method": false}, "notes_on_the_results": {"notes": ["The conductivity isn't settled, since the calculation gives its phonons a mean width of 49.3% of their frequencies, counting none as over 100%, which is too wide for the method, whose limit is 8%. That width may be the method's error, since the crystal has stiff bonds, with phonons up to 3530 cm⁻¹, and where such bonds swing, as in a molecular ion, this method can overstate four-phonon scattering. Without four-phonon scattering, whose calculated rates are unsure once they are so high, the mean width would be 6.4%. The fitted force constants give no imaginary phonon.", "The solution itself came to 1.67 W/(m K), as a mean over directions. That and the figures below may be far off, and count as no values. In our tests, crystals that were too anharmonic mostly came out at 0.4 to 0.9 times their measured conductivities, but CuI at 4 times. The force constants were fitted to the forces in 70 randomly displaced supercells, with Born charges found by perturbation theory with PBEsol+U, on the crystal as relaxed in that, with a U of 3.9 eV on Mn.", "By direction, the solution came to 1.79 W/(m K) along a, 2.06 along b and 0.99 along c, and its principal values are 0.69, 2.06 and 2.26. The lowest lies 26° from c.", "The heat capacity is 2.96 MJ/(m³ K). In displacements as large as classical thermal motion's, the cubic forces are 18% of the harmonic ones. The strongest bonds set that figure, which says little of a loosely held atom. Over all the modes, most of which carry little heat, the phonons' widths are on average 49.3% of their frequencies, and would be 6.4% without four-phonon scattering. Four-phonon collisions make 65% of the scattering of those that carry the heat.", "Half of the heat is carried by phonons below 39 cm⁻¹, and nine tenths below 81, in a spectrum that reaches 3530 and whose widest gap runs from 1705 to 3248. Half is carried by free paths of over 3.4 nm, in modes that hold 0.27% of the heat capacity. Half is carried by phonons that are faster than 2.3 km/s, and half by those that live longer than 1.00 ps. These medians follow whichever modes still carry the heat, so more scattering can raise them. Those figures are of the mean over directions. In the worst one, half of the heat is carried by modes that hold 0.08% of the heat capacity, and the carriers' velocities have a median component that way of 1.6 km/s, and their lifetimes a median of 2.1 ps. In the best, those are 0.13%, 2.5 km/s and 0.99 ps.", "By frequency, 54% of the heat is carried below 40 cm⁻¹, and from there, in steps of 20 cm⁻¹, the shares are 28, 7, 3, 2 and 1%, with 5% above 140. By branch, counted from the lowest at each wavevector, the first 6 carry 35, 24, 19, 1, 5 and 3%, and the other 228 together 13%.", "These are the 8 modes with the largest shares of the heat on this mesh of 45 wavevectors, each with its number of equivalent wavevectors, its frequency, speed and lifetime, and their joint share: branch 3 at q = (0, 0, 1/5), ×2, 47 cm⁻¹, 6.0 km/s, 1.00 ps, 12.8%; branch 2 at q = (1/3, 0, 0), ×2, 31 cm⁻¹, 3.0 km/s, 2.6 ps, 8.8%; branch 1 at q = (0, 0, 1/5), ×2, 22 cm⁻¹, 2.3 km/s, 3.9 ps, 7.4%; branch 1 at q = (0, 1/3, 1/5), ×4, 32 cm⁻¹, 2.0 km/s, 1.9 ps, 5.4%; branch 2 at q = (1/3, 0, −1/5), ×2, 31 cm⁻¹, 2.5 km/s, 2.2 ps, 5.0%; branch 1 at q = (1/3, 1/3, 0), ×4, 32 cm⁻¹, 2.0 km/s, 1.5 ps, 4.5%; branch 1 at q = (1/3, 0, 0), ×2, 22 cm⁻¹, 2.3 km/s, 2.3 ps, 4.3%; branch 1 at q = (1/3, 0, −1/5), ×2, 23 cm⁻¹, 1.9 km/s, 3.1 ps, 3.8%. The modes nearest Γ also stand for the longer waves that the mesh misses, so their shares, and those of the lowest frequencies, depend on the mesh. The four-phonon rates are sampled at random, so the lifetime and share of a mode that is scattered mostly that way can be far off.", "It would be 20% higher without four-phonon scattering, the same with one isotope of each element, and the same by relaxation times. Tunnelling between modes gives 93% of it, or 1.6 W/(m K), which is left out of the shares of the heat above. In grains of 100 nm, whose walls scatter every phonon, it is 1.67 W/(m K), or 100% as much. That includes 1.6 W/(m K) of tunnelling, which was calculated again with the walls' scattering added to the modes' widths. Of the heat in those grains, tunnelling aside, half is carried below 39 cm⁻¹ and nine tenths below 82, and the lowest three branches carry 77%. With tunnelling, the conductivity within such a grain is 1.79 W/(m K) along a, 2.06 along b and 0.98 along c. Tunnelling isn't calculated again for the mean values without four-phonon scattering and with one isotope of each element, but is held at 1.6 W/(m K).", "By the fitted force constants, the lowest optical mode at Γ is 53 cm⁻¹, with 47% of its kinetic energy on Mn (32% on Mn1 and 15% on Mn2), 28% on O (13% on O1) and 15% on N (11% on N1); and the lowest mode of the waves that double the cell, at q = (1/2, 0, 0), is 30 cm⁻¹, moving the atoms mostly along c, with 40% of its kinetic energy on O (11% on O5), 31% on Mn (31% on Mn2) and 18% on C. Under 40 cm⁻¹ the fit can be off by tens of cm⁻¹, and can hide a weak instability. A mode can be low because its atoms are heavy, so these shares needn't show which atom is held most loosely.", "At 600 K its phonons are strongly damped. Heat then also shifts their frequencies, which is left out, and can change the value by a third or more. The widths and the four-phonon share may be too high, and the conductivity too low, since the crystal has stiff bonds, with phonons up to 3530 cm⁻¹, and where such bonds swing, as in a molecular ion, this method can overstate four-phonon scattering. Hydrogen's zero-point motion is large, and its effect on the force constants is left out. In our test, r²SCAN gave LiH 1.5 times its measured conductivity, and NaH 3 times a pressed pellet's.", "A separate calculation of its harmonic spectrum, by frozen waves, found no imaginary mode at its own wavevectors.", "The remaining notes are on the crystal's structure and ground state.", "Its volume ends 8% smaller than in the measured structure from which it began.", "The magnetic order is undecided, since the lowest states are too close to rank with confidence.", "The gap depends on the order: in r²SCAN+rVV10 and on the same k-points, another state, with a net moment of 5.0 μB per formula unit, has a gap that is 0.06 eV narrower."]}, "run_times": {"this_property": ["Drawing of randomly displaced supercells: 17 s on 4 vCPUs (AMD EPYC).", "r²SCAN+rVV10 single point, 74 runs (spin-polarised): from 51 s (234 atoms, 4 k-points) to 6.3 min (390 atoms, 2×2×2 k-mesh) on 16 vCPUs (Intel Xeon), summing to 2.8 h.", "PBEsol+U single point, 2 runs (78 atoms, spin-polarised): 19 s (12 k-points) and 2.3 min (48 k-points) on 16 vCPUs (Intel Xeon).", "PBEsol+U relaxation, 2 runs (78 atoms, 12 k-points, spin-polarised): 21 s (2 steps) and 46 s (9 steps) on 16 vCPUs (Intel Xeon).", "PBEsol+U single point with band energies, 2 runs (78 atoms, 48 k-points, spin-polarised): 1.8 min (bands at 82 k-points) and 2.0 min (bands at 59 k-points) on 16 vCPUs (Intel Xeon).", "PBEsol+U DFPT permittivity and Born charges with their ground state (78 atoms, 24 k-points, further k-points of its own for the field's response, spin-polarised): 4.3 min on 16 vCPUs (Intel Xeon).", "phono3py and FourPhonon, phonon Boltzmann transport with three-phonon scattering and randomly sampled four-phonon processes, after a fit of force constants to given forces (78 atoms, 45 three-phonon q-points): 52 min on 16 vCPUs (AMD EPYC).", "Together these used 62 vCPU-hours."]}}